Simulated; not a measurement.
{"formula": "CoO(SO4)", "space_group": "C2/c", "property": "electronic permittivity and Born charges", "method": {"name": "HSE06 perturbation theory, with the ions held, on the structure from r²SCAN+U (U = 2.3 eV on Co), in its magnetic order", "program": "dft", "known_error": "In our tests of HSE06 on 15 magnetic insulators, beside four in which it gave no value or didn't finish, the electronic permittivity was typically 6% from the measured one, and no crystal's mean error was much over 10%, except in two compounds of Eu, whose values were 20 and 51% too high."}, "notes": ["The indices and the reflectance, at normal incidence, hold well below the gap and above the vibrations, and the polarisability is by Clausius and Mossotti's relation. A single permittivity is a mean over directions, and the single index and the reflectance follow from the mean electronic permittivity. The principal indices are listed lowest first, and the birefringence is their spread.", "Tensors have x along a and y in the plane of a and b, and a Born tensor is that of the atom at its site's listed position, with a row for each direction of the field. An element's sites are numbered in the structure's order.", "The structure's stability wasn't tested in HSE06.", "The remaining notes are on the crystal's structure and ground state.", "In our tests on oxides, the gap in r²SCAN with a U missed measured ones by 0.5 eV on average, and was about as often too wide as too narrow.", "r²SCAN+U can choose the wrong magnetic order, or give one to a crystal that really has none."], "caution": "Some of these results are doubtful; see the notes after them.", "structure": {"cell": {"a": 6.743, "b": 7.872, "c": 6.551, "beta": 113.26}, "sites": [["Co", "4a", 0, 0, 0], ["S", "4e", 0, 0.3285, 0.25], ["O", "4e", 0, 0.921, 0.25], ["O", "8f", 0.1042, 0.2172, 0.1339], ["O", "8f", 0.1704, 0.432, 0.4088]], "relaxed_in": "r²SCAN+U (U = 2.3 eV on Co)", "starting_structure": "a calculated one from the Alexandria database"}, "values": {"electronic_permittivity": 9.9, "refractive_index": 3.15, "principal_refractive_indices": [1.872, 2.421, 4.508], "birefringence": 2.636, "reflectance_below_the_gap": 0.268, "electronic_polarisability_Å3_per_formula_unit": 14.3, "electronic_permittivity_tensor": [[5.69, 0, -5.66], [0, 5.86, 0], [-5.66, 0, 18.1]], "born_charges_e": [{"site": "Co", "mean": 9.66, "tensor": [[5.64, 2.21, -7.22], [-1.36, 3.35, -0.42], [-5.49, -6.43, 20.0]]}, {"site": "S", "mean": 5.13, "tensor": [[4.73, 0, 1.18], [0, 5.56, 0], [-4.78, 0, 5.1]]}, {"site": "O1", "mean": -6.6, "tensor": [[-3.23, 0, 6.64], [0, -0.45, 0], [6.02, 0, -16.13]]}, {"site": "O2", "mean": -2.06, "tensor": [[-1.4, 0.67, 0.56], [1.05, -2.32, -0.63], [1.81, -1.74, -2.47]]}, {"site": "O3", "mean": -2.03, "tensor": [[-2.17, -0.68, -0.86], [-0.86, -1.91, -1.22], [0.31, -0.7, -2.01]]}]}, "ground_state": {"method": "r²SCAN+U", "program": "dft", "energy_above_hull_meV_per_atom": 207, "magnetic_order": "antiferromagnetic"}, "notes_on_the_results": {"notes": ["Those differ slightly, which adds to the error of any difference between the runs, and can by itself fail a check.", "The field's first k-mesh was too coarse, so HSE06's response is from a finer one.", "Where the gap without exact exchange is narrow or closed, as it is here, HSE06's electronic permittivity can be far off.", "The remaining notes are on the crystal's structure and ground state.", "Against the structure on which the magnetic orders were first compared, the lowest one's relaxation strains the crystal by up to 1.1%."]}, "run_times": {"this_property": ["HSE06 single point (28 atoms, 36 k-points, spin-polarised): 11 min on 16 vCPUs (Intel Xeon).", "HSE06 DFPT permittivity and Born charges with their ground state (28 atoms, 36 k-points, spin-polarised): 70 min on 32 vCPUs (Intel Xeon).", "PBEsol+U single point, 5 runs (28 atoms, 32 k-points, spin-polarised): 22 to 35 s each on 4 vCPUs (Intel Xeon), summing to 2.4 min.", "PBEsol+U single point (28 atoms, 300 k-points, spin-polarised): 31 s on 16 vCPUs (Intel Xeon).", "PBEsol+U search for the lowest filling of the orbitals (28 atoms, 8 k-points, spin-polarised, light settings): 3.0 min on 4 vCPUs (Intel Xeon).", "PBEsol+U single point with band energies, 3 runs (28 atoms, 300 k-points, spin-polarised): from 38 s (bands at 34 k-points) to 3.5 min (bands at 234 k-points) on 16 vCPUs (Intel Xeon), summing to 5.0 min.", "HSE06 DFPT permittivity and Born charges with their ground state (28 atoms, 126 k-points, further k-points of its own for the field's response, spin-polarised): 55 min on 32 vCPUs (Intel Xeon).", "Together these used 72 vCPU-hours."]}}